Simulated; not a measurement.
{"material": "A free film of monoclinic (P2₁/c) Hf0.5Zr0.5O2 with (-111) faces, 5 layers of cations thick, at -1.5% biaxial strain, bare", "series": ["A free film of monoclinic (P2₁/c) Hf0.5Zr0.5O2 with (-111) faces, 5 layers of cations thick, bare. What changes is the strain.", "A free film of a compound in the phase monoclinic (P2₁/c) with (-111) faces, 5 layers of cations thick, at -1.5% biaxial strain, bare. What changes is the compound.", "A free film of Hf0.5Zr0.5O2 with faces that come from the fluorite cube's {111}, 5 layers of cations thick, at -1.5% biaxial strain, bare. What changes is the phase and its face."], "method": "Plane-wave PAW DFT in VASP 6.6.1, with static nuclei and a 600 eV cutoff, on a neutral periodic film of Zr10Hf10O40 with 14 Å of vacuum and a dipole correction. It was cut from the crystal's r²SCAN+rVV10 structure (indexed on a cell of 5.107, 5.209 and 5.268 Å at 90.0°, 99.2° and 90.0°), with a face of 6.625 × 7.185 Å at 63.6°. Hf and Zr fill alternate planes, which cross the film. Energies are on a 1×2 k-mesh that is shifted off Γ. Levels are on a 2×2 one with Γ, which can miss a band's edge, and so are HSE06's energies, as differences from r²SCAN+rVV10's. One-shot HSE06 is HSE06's energy and levels on r²SCAN+rVV10's orbitals, without self-consistency. There is no vibrational energy, substrate or electrode. The learned potential PET-MAD, with an electrostatic term of ours, relaxed 503 arrangements of a face on 1 cut between the layers of cations, with the inside held, and then 10 whole films. It also relaxed 4 starts made from the forms that like films take at another thickness or strain, in a smaller cell or in a like compound, or from its own with Hf and Zr exchanged. With steps from PET-MAD, r²SCAN+rVV10 relaxed 1 structure. No larger cell was searched, and no other phase unless this film or a like one fell into it. Every atom was free, with no symmetry. The other functionals' values are single points on that structure and on its crystal's. By our own marks, a film keeps its phase if at most a twentieth of its middle layers' bonds break, as few are new, and as vectors they lie within 0.42 Å of the crystal's on average. A bond that moves by over 1.2 Å counts as broken.", "known_errors": ["r²SCAN+rVV10's bare surface energies, as means over Wulff shapes, against 17 measured on oxides, nearly all by calorimetry on powders: 28% off on average (our mark is 25%), and 7 are too large in size; the changes between them are 79% off (mark 50%), and 37 of 49 go the right way. This missed our marks. The measurements disagree too: monoclinic ZrO2 has 3.45 J/m² by its heat of solution (Radha et al., 2009), and 1.93 by that of adsorbing water (Drazin and Castro, 2015).", "r²SCAN+rVV10's shifts of the outer atoms, against 18 from diffraction on TiO2, Al2O3, MgO and ZnO: 64% off on average (our mark is 40%), and 12 are too large in size; 16 of 18 have the right sign. This missed our marks.", "The crystals' ionisation energies in HSE06, one-shot or self-consistent, against 9 from photoemission on oxides and GaN: 7% off on average (our mark is 10%), and 3 are too large in size; the changes between them are 71% off (mark 50%), and 24 of 27 go the right way. This missed our marks.", "A search with twice the effort, from another seed, found a lower form, by over 0.02 J/m², in 0 of 40 bare films that keep their phase. The largest gain was 0.00 J/m², or 0% of their mean surface energy.", "The records give the forms so found, but a film with no such start may have missed as much.", "In PBEsol, Quantum ESPRESSO's energies for each area differ from VASP's by 1.1% on average, in 82 of our bare films.", "On average over the 306 of our bare Hf0.5Zr0.5O2 films that had both, one-shot HSE06 differs from self-consistent HSE06 by 0.2% in the energy for each area, +0.05 eV (+0.6%) in the ionisation energy and +0.13 eV (+2.4%) in the gap."], "thickness_at_the_crystal's_density_nm": 1.59, "r²SCAN+rVV10_phase": "Of the 50 bonds that its middle has as cut, it has broken 0, and it has made 0 new. As vectors they lie 0.02 Å from the crystal's. The coordination there is 6.8. So it keeps its phase.", "energies": {"about": "The film's energy over that of its crystal under the same strain, for the area of its two faces, so it's their mean.", "surface_energy_J_per_m2": {"r²SCAN+rVV10": 1.381, "r²SCAN": 1.14, "PBEsol": 1.072, "LDA": 1.293, "one-shot HSE06": 1.02, "spread_as_percent_of_the_main_value": 26}, "the_compound's_usual_phase": "monoclinic (P2₁/c)", "the_film's_energy_over_that_phase's_crystal_meV_per_cation": {"r²SCAN+rVV10": 389.7, "r²SCAN": 333.1, "PBEsol": 303.2, "LDA": 341.3, "one-shot HSE06": 295.8}, "its_own_crystal's_part_of_that_meV_per_cation": {"r²SCAN+rVV10": 21.9, "r²SCAN": 29.5, "PBEsol": 17.8, "LDA": -3.0, "one-shot HSE06": 24.2}}, "r²SCAN+rVV10_stress": {"about": "The film's stress beyond its crystal's, as the mean of its two faces. It's positive where a face would shrink, and x is along the cell's first axis.", "surface_stress_N_per_m": {"xx": 3.71, "yy": 2.4, "xy": 0.12}, "the_crystal's_own_GPa": {"xx": -6.38, "yy": -7.45, "xy": -0.89}}, "levels_eV": {"the_top's_vacuum_over_the_bottom's": {"r²SCAN+rVV10": -0.03, "r²SCAN": -0.03, "PBEsol": -0.03, "LDA": -0.03}, "about_the_edges": "Against the vacuum beside each face. The film's own edges are its last filled and first empty levels, wherever in the film they lie. The crystal's edges are those of the bulk, placed by the mean potential at the middle layers' cations, so they leave out surface states and confinement.", "the_film's_own_edges": {"r²SCAN+rVV10": {"top": {"ionisation_energy": 6.92, "electron_affinity": 2.92}, "bottom": {"ionisation_energy": 6.96, "electron_affinity": 2.95}, "gap": 4.0}, "one-shot HSE06": {"top": {"ionisation_energy": 7.68, "electron_affinity": 2.47}, "bottom": {"ionisation_energy": 7.71, "electron_affinity": 2.51}, "gap": 5.2}}, "the_crystal's_edges": {"r²SCAN+rVV10": {"top": {"ionisation_energy": 7.36, "electron_affinity": 3.02}, "bottom": {"ionisation_energy": 7.39, "electron_affinity": 3.05}, "gap": 4.34}, "one-shot HSE06": {"top": {"ionisation_energy": 8.09, "electron_affinity": 2.57}, "bottom": {"ionisation_energy": 8.13, "electron_affinity": 2.61}, "gap": 5.52}}}, "r²SCAN+rVV10_structure": {"about": "Coordinations are Hoppe's effective ones, with their weighted bond lengths. An anion's charge is Bader's, with its hydrogens'. A face's anions are those down to 1.2 Å under its outer layer of cations.", "space_group_within_0.05_A": "P1", "its_cut_leaves_two_like_faces": true, "the_crystal": {"coordination": 6.8, "bond_A": 2.123, "bader_charge_e": 2.66, "anions": ["4 O on 3 cations at 2.08 Å, -1.31 e", "4 O on 4 cations at 2.18 Å, -1.35 e"]}, "layers_of_cations_from_the_top": {"coordination": [5.9, 6.8, 6.8, 6.8, 5.9], "bond_A": [2.102, 2.123, 2.123, 2.123, 2.104], "bader_charge_e": [2.62, 2.66, 2.66, 2.66, 2.63]}, "spacings_between_them_A": [3.191, 3.178, 3.176, 3.183], "their_changes_from_the_crystal's_percent": [0.6, 0.2, 0.1, 0.3], "each_face's_anions_and_any_foreign_ones_inside": {"top": ["1 O on 2 cations at 1.97 Å, -1.20 e", "4 O on 3 cations at 2.12 Å, -1.33 e", "2 O on 4 cations at 2.18 Å, -1.36 e"], "bottom": ["1 O on 2 cations at 1.97 Å, -1.21 e", "4 O on 3 cations at 2.13 Å, -1.33 e", "2 O on 4 cations at 2.18 Å, -1.36 e"]}, "cell_A": [[6.625, 0.0, 0.0], [3.19, 6.438, 0.0], [0.0, 0.0, 29.2]], "fractional_positions": {"O": "0.7531 0.2451 0.7602; 0.1305 0.3795 0.7466; 0.6556 0.8975 0.7427; 0.3651 0.5622 0.7313; 0.0934 0.9226 0.7175; 0.7714 0.5701 0.6932; 0.3262 0.0957 0.6856; 0.6674 0.2318 0.6735; 0.0761 0.6225 0.6529; 0.4299 0.7417 0.6400; 0.9794 0.2718 0.6314; 0.6724 0.9174 0.6181; 0.3904 0.2917 0.5972; 0.0754 0.9399 0.5860; 0.6327 0.4690 0.5782; 0.9847 0.5942 0.5653; 0.3866 0.9720 0.5429; 0.7372 0.1077 0.5307; 0.2908 0.6364 0.5222; 0.9807 0.2831 0.5101; 0.7012 0.6525 0.4885; 0.3830 0.3040 0.4773; 0.9426 0.8302 0.4694; 0.2890 0.9623 0.4560; 0.6935 0.3361 0.4341; 0.0474 0.4689 0.4221; 0.5989 0.9996 0.4132; 0.2926 0.6438 0.4018; 0.0097 0.0172 0.3799; 0.6950 0.6673 0.3682; 0.2505 0.1956 0.3602; 0.5988 0.3144 0.3468; 0.0135 0.6942 0.3259; 0.3538 0.8401 0.3140; 0.9051 0.3673 0.3066; 0.5932 0.0094 0.2847; 0.3220 0.3652 0.2655; 0.0138 0.0423 0.2574; 0.5520 0.5548 0.2540; 0.9226 0.6861 0.2398", "Hf": "0.4913 0.2363 0.7293; 0.4478 0.7890 0.7101; 0.7925 0.6025 0.6205; 0.7478 0.1574 0.6055; 0.0984 0.9700 0.5114; 0.0560 0.5220 0.4968; 0.4057 0.3319 0.4034; 0.3679 0.8809 0.3872; 0.7197 0.6939 0.2902; 0.6730 0.2547 0.2796", "Zr": "0.0066 0.6805 0.7209; 0.9551 0.2410 0.7110; 0.3092 0.0582 0.6121; 0.2714 0.6059 0.5962; 0.6214 0.4168 0.5027; 0.5787 0.9682 0.4880; 0.9308 0.7807 0.3937; 0.8863 0.3345 0.3796; 0.2309 0.1470 0.2888; 0.1838 0.6966 0.2690"}}, "run_times": ["a crystal's r²SCAN+rVV10 relaxation in VASP, with steps from PET-MAD (12 atoms): 255 s on 16 vCPUs (AMD EPYC).", "a crystal's r²SCAN+rVV10 relaxation in VASP, with steps from PET-MAD (12 atoms): 876 s on 8 vCPUs (AMD EPYC).", "a search of the faces with the learned potential PET-MAD, 2 runs (60 atoms): 282 to 463 s each on 16 vCPUs (AMD EPYC).", "a film's r²SCAN+rVV10 relaxation in VASP, with steps from PET-MAD (60 atoms): 890 s on 16 vCPUs (AMD EPYC).", "relaxations with the learned potential PET-MAD (60 atoms): 39 s on 8 vCPUs (AMD EPYC).", "a film's single points in VASP, in r²SCAN+rVV10, r²SCAN, PBEsol and the LDA, with Bader's charges by critic2 (60 atoms): 919 s on 16 vCPUs (AMD EPYC).", "a film's one-shot HSE06 single point in VASP, after one in r²SCAN+rVV10 (60 atoms): 1,104 s on 16 vCPUs (AMD EPYC).", "a crystal's single points in VASP, in r²SCAN+rVV10, r²SCAN, PBEsol and the LDA, with Bader's charges by critic2, 2 runs (12 atoms): 191 to 233 s each on 8 vCPUs (AMD EPYC).", "a crystal's one-shot HSE06 single point in VASP, after one in r²SCAN+rVV10, 3 runs (12 atoms): 210 to 324 s each on 8 vCPUs (AMD EPYC).", "a crystal's single points in VASP, in r²SCAN+rVV10, r²SCAN, PBEsol and the LDA, with Bader's charges by critic2 (12 atoms): 322 s on 16 vCPUs (AMD EPYC)."]}